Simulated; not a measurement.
{"formula": "CaSnO3", "space_group": "Pnma", "property": "quasiparticle band gap", "method": {"name": "G₀W₀ from r²SCAN, without phonons or spin–orbit coupling, but for the values that name the coupling", "program": "dft", "known_error": "In our tests on 25 oxides such as SnO₂, CaO and LaAlO₃, G₀W₀ from r²SCAN missed 12 measured band gaps by 0.4 eV on average, either way, and lay 0.3 above 13 edges of absorption."}, "notes": ["For the gap with spin–orbit coupling, each band edge is moved as the coupling moves it in r²SCAN.", "Excitons absorb light below this gap: by some tens of meV in a covalent semiconductor, by up to several tenths of an eV in an oxide, and by 1 to 4 eV where molecular ions or separate groups, such as NO₂⁻ or VO₄³⁻, hold them.", "The DFT code gives the quasiparticle levels, and our own scripts extrapolate them in plane waves and k-points and interpolate them onto a denser mesh of k-points.", "Coordinates of k are in the reciprocal axes of the conventional cell."], "structure": {"cell": {"a": 5.684, "b": 7.894, "c": 5.513}, "sites": [["Ca", "4c", 0.0533, 0.25, 0.4859], ["Sn", "4a", 0, 0, 0], ["O", "4c", 0.4614, 0.25, 0.6036], ["O", "8d", 0.2013, 0.5543, 0.6979]], "relaxed_in": "r²SCAN", "starting_structure": "a measured one from the Crystallography Open Database"}, "values": {"band_gap_eV": 4.78, "gap_type": "indirect", "valence_top_at": "zone-boundary point k = (0.5, 0, 0.5)", "conduction_bottom_at": "Γ", "least_direct_gap_eV": 4.88, "least_direct_gap_at": "Γ", "numerical_error_eV": 0.06, "quasiparticle_weight_at_valence_top": 0.77, "quasiparticle_weight_at_conduction_bottom": 0.83, "gap_between_the_same_states_in_r²SCAN_eV": 3.25, "gap_between_the_same_states_with_bare_exchange_eV": 12.0, "band_gap_with_spin_orbit_eV": 4.78, "least_direct_gap_with_spin_orbit_eV": 4.89}, "measured": ["Measured: band gap 4.4 eV (orthorhombic perovskite).", "Measured: band gap 4.4 eV (powder, diffuse reflectance).", "Measured: optical gap 4.44 eV (perovskite)."], "ground_state": {"method": "r²SCAN", "program": "dft", "energy_above_hull_meV_per_atom": 0, "band_gap_eV": 3.25, "band_gap_with_spin_orbit_eV": 3.25, "magnetic_order": "none"}, "notes_on_the_results": {"notes": ["On 32 k-points, with the screening and the empty bands cut off at 100 eV, G₀W₀'s gap is an unconverged 4.56 eV. Extrapolating the mesh, from 8 and 32 points, changes that by −0.01 eV. Extrapolating the basis, by runs with harder PAW files and cutoffs of up to 260 eV on a coarser mesh, and by a remainder that is fitted to higher cutoffs in small cells, changes it by +0.23 eV. The numerical error is about ±0.06 eV, mostly from the basis.", "Spin–orbit coupling changes r²SCAN's gap by under 0.02 eV."]}, "run_times": {"this_property": ["G₀W₀@r²SCAN quasiparticle energies with their ground state, 4 runs (20 atoms): from 11 s (2 k-points, 646 bands, 100 eV screening cutoff) to 53 s (2 k-points, 1,291 bands, 165 eV screening cutoff) on 4 vCPUs (AMD EPYC), summing to 2.0 min.", "G₀W₀@r²SCAN quasiparticle energies with their ground state, 2 runs (20 atoms): 33 s (2 k-points, 2,455 bands, 260 eV screening cutoff) and 37 s (32 k-points, 646 bands, 100 eV screening cutoff) on 16 vCPUs (AMD EPYC).", "r²SCAN single point with band energies (20 atoms, 36 k-points, bands at 5 k-points): 9 s on 4 vCPUs (AMD EPYC).", "r²SCAN+SOC single point with band energies (20 atoms, 36 k-points, with a search for the band edges over many further k-points): 14 s on 16 vCPUs (AMD EPYC).", "Together these used 31 vCPU-minutes."]}}